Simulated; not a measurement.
{"formula": "LiBr", "space_group": "Fm-3m", "property": "the elastic constants, and the bulk, shear and Young's moduli, in a hybrid", "method": {"name": "small strains in a hybrid, starting from the crystal as relaxed in r²SCANh", "program": "dft", "run_in": "r²SCANh", "as_run": ["The DFT code strained the relaxed crystal in r²SCANh. Its stresses are corrected for a coarse k-mesh by runs of r²SCAN."], "in_general": "The crystal is strained slightly along each independent direction, in the hybrid that relaxed it and its own magnetic order. Each cell's atoms are relaxed on a coarse k-mesh, and r²SCAN's change of stress on a fine one corrects for that, except in a magnetic or correlated insulator, or where a strain nearly closes r²SCAN's gap. The moduli are Hill's means at 0 K. The DFT code relaxes the crystal and each strained cell's atoms, and gives the stresses. Our own scripts combine them and fit the constants."}, "notes": ["The DFT code strained the relaxed crystal in r²SCANh. Its stresses are corrected for a coarse k-mesh by runs of r²SCAN."], "structure": {"cell": {"a": 5.481}, "sites": [["Li", "4a", 0, 0, 0], ["Br", "4b", 0.5, 0.5, 0.5]], "relaxed_in": "r²SCANh", "starting_structure": "a measured one from the Crystallography Open Database"}, "values": {"bulk_modulus_in_GPa": 28, "shear_modulus_in_GPa": 18, "Young's_modulus_in_GPa": 45}, "notes_on_the_results": {"notes": ["Elastic constants in GPa (atoms relaxed under strains of about 1%): C₁₁ = 47.4, C₁₂ = 17.7, C₄₄ = 21.3.", "A polycrystal, by Hill's mean: bulk modulus 27.6 GPa, shear modulus 18.4 GPa, Young's modulus 45.2 GPa, Poisson's ratio 0.23.", "Held at the hybrid's lattice and not its own, and with its atoms relaxed, r²SCAN gives a bulk modulus of 27.9 GPa and a shear modulus of 18.5 GPa."]}, "run_times": {"this_calculation": ["r²SCAN relaxation in a fixed cell for the elastic constants, 3 runs (2 atoms, 432 k-points, 1 step): 1 to 2 s each on 4 vCPUs (Intel Xeon), summing to 5 s.", "r²SCANh relaxation in a fixed cell for the elastic constants, 2 runs (2 atoms, 4×4×4 k-mesh, 1 step): 7 to 8 s each on 16 vCPUs (AMD EPYC).", "r²SCAN single point for the elastic constants, 4 runs (2 atoms): from 1 s (4×4×4 k-mesh) to 3 s (432 k-points) on 4 vCPUs (Intel Xeon), summing to 6 s.", "Together these used 4.7 vCPU-minutes."]}}